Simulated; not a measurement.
{"formula": "Mn3Si", "space_group": "Fm-3m", "property": "relaxed structure and formation energy", "method": {"name": "r²SCAN", "program": "our DFT code", "known_error": "On magnetic metals in our tests, it missed measured formation enthalpies by 0.08 eV per atom and volumes by 2% on average. Its competing phases and elements may have used any of our builds. Put on one zero, their energies agreed within 0.13 meV per atom in nine of ten, but about one magnetic run in fifty ended in another state."}, "notes": ["A learned potential took the relaxation's first steps, and DFT finished it. No distortion of lower symmetry was looked for, except any that an order of spins or orbitals brings, so the crystal may be unstable against one.", "The hull is built from a list of measured and predicted phases of these elements, in the same method. Most of those were relaxed by a learned potential and then loosely by DFT, which in a few left the potential's cell as it was.", "In our tests the cohesive energies of 22 transition metals missed by 0.4 eV per atom on average, and a compound carries its elements' errors in proportion.", "The states at the Fermi level are averaged over about 0.1 eV.", "A label such as Mn1 counts that element's sites, in the structure's order.", "The formation energy is relative to antiferromagnetic δ-Mn (lower in r²SCAN than its usual form) and diamond Si.", "A real form can lie above another if it is made at high pressure or temperature. DFT can also misrank two forms, as r²SCAN puts rutile above anatase, and hcp Co above bcc.", "r²SCAN can give a metal moments that are too large, or that the real one lacks, and can choose the wrong order.", "r²SCAN's large moments on Mn made several metals' volumes over 5% too large in our tests."], "caution": "Some of these results are doubtful; see the notes after them.", "structure": {"cell": {"a": 5.645}, "sites": [["Mn", "4a", 0, 0, 0], ["Mn", "8c", 0.25, 0.25, 0.25], ["Si", "4b", 0.5, 0.5, 0.5]], "relaxed_in": "r²SCAN", "before_relaxation": {"source": "a measured one from the Crystallography Open Database", "space_group": "Fm-3m", "cell": {"a": 5.722}, "sites": [["Mn", "4a", 0, 0, 0], ["Mn", "8c", 0.25, 0.25, 0.25], ["Si", "4b", 0.5, 0.5, 0.5]]}}, "values": {"formation_energy_eV_per_atom": -0.203, "energy_above_hull_meV_per_atom": 80, "cohesive_energy_eV_per_atom": 3.79, "band_gap_eV": 0.0, "states_at_fermi_level_per_eV_per_atom": 0.52, "unenhanced_sommerfeld_coefficient_mJ_per_K2_per_mol_of_atoms": 1.23, "density_g_per_cm3": 7.12, "volume_Å3_per_atom": 11.24, "magnetic_order": "ferrimagnetic", "kind_of_order_is_decided_in_this_method": true, "net_moment_μB_per_formula_unit": 1.0, "dimensions_of_bonding": 3, "is_polar": false, "nearest_neighbours_Å": {"Mn–Mn": 2.44, "Mn–Si": 2.44}, "neighbours": {"Mn1": "8 Mn at 2.44 Å and 6 Si at 2.82 Å", "Mn2": "4 Si at 2.44 Å and 10 Mn (4 at 2.44 and 6 at 2.82 Å)", "Si": "14 Mn (8 at 2.44 and 6 at 2.82 Å)"}, "shortest_distances_of_other_pairs_Å": {"Si–Si": 3.99}, "lowest_mixture_of_other_formulas": [{"formula": "Mn5Si3", "space_group": "P6_3/mcm", "share_of_atoms": 0.667, "formation_energy_eV_per_atom": -0.378, "structure_is_from": "the Materials Project"}, {"formula": "Mn", "share_of_atoms": 0.333}], "energy_above_that_mixture_meV_per_atom": 49}, "measured": ["Measured at an unlisted temperature: a = 5.722 Å (Acta Chemica Scandinavica, 1960; COD 9015794). The relaxed volume is 4.0% smaller.", "The measured magnetic order is antiferromagnetic, incommensurate, with k = (0.425, 0.425, 0.425), at low temperature (quoted by Pfleiderer et al., arXiv:cond-mat/0111048, 2001).", "The measured ordered moment of its Mn atoms is 1.72 μB, the larger of two Mn sites' moments, at a low temperature, by neutron diffraction, on a single crystal (Tomiyoshi and Watanabe, Journal of the Physical Society of Japan, 1975).", "The measured Néel temperature is about 25 K (quoted by Leitão et al., arXiv:1202.1173, 2012).", "The measured resistivity is 160 μΩ cm, at 300 K, by a four-probe technique, on a single crystal (Steckel et al., arXiv:1309.1636, 2013).", "The measured Sommerfeld coefficient is about 69 mJ/K² per mole of formula units, at low temperatures, from the heat capacity, on a polycrystal (Pfleiderer et al., arXiv:cond-mat/0111048, 2001).", "A real order can be non-collinear, or repeat over a longer distance than any of the few arrangements that are calculated.", "An ordered moment that is measured by neutrons includes the orbital part, and in an antiferromagnet is lowered by zero-point fluctuations of the spins, while a calculated one is the spin within a sphere.", "Measured: Sommerfeld coefficient 17.2 mJ/(K² mol of atoms) (roughly, at low temperatures, from the heat capacity, on a polycrystal).", "Measured: band gap 0 eV (metallic, no gap).", "Measured: density 6.6 g/cm³ (cubic).", "Measured: density 6.71 g/cm³ (low temperature form, pycnometry).", "Measured: formation enthalpy -110.5 kJ/mol (cubic, 298 K).", "Measured: formation enthalpy -0.35451 eV/atom.", "Measured: formation enthalpy -137 kJ/mol (298 K).", "Measured: volume 11.67 Å³/atom (diffraction)."], "repeats": [{"of": "relaxation and ground state", "report": ["VASP relaxed Mn₃Si again in r²SCAN, from our DFT code's structure but with its own starting spins, with VASP's own PAW files and energies of the elements. Our DFT code's values are in brackets.", "It has space group I4mm, where our DFT code's has space group Fm-3m.", "Formation energy: −0.215 eV per atom (−0.203).", "Volume: 12.66 Å³ per atom (11.24).", "Gap: 0.00 eV (0.00).", "Net moment: 0.00 μB per formula unit (1.00).", "Largest site moment: 3.19 μB (3.08).", "Magnetism: antiferromagnetic, with no net moment. Spins are opposed in all of the Mn1–Mn2 pairs at 2.55 Å and in none at 2.64 Å. The spins form (001) layers 1.9 Å apart, two up and two down. In the usual cubic axes of the undistorted crystal, they are (100) layers. The moments within atomic spheres, whose radii are about 0.4 of each atom's shortest bond and so grow with it, are Mn1 ±3.19, Mn2 ±2.98, Si ±0.05 μB.", "This is the lowest state found from 21 collinear starts (one more did not converge). On one structure from earlier in the search, far from the final one, rougher runs with fewer k-points give the states these energies in meV per Mn, by the share of pairs that are opposed: this order (half of Mn1–Mn2 at 2.59 Å and 1/3 of Mn2–Mn2 at 3.00 Å), −195; all of Mn1–Mn2 at 2.59 Å and none of Mn2–Mn2 at 3.00 Å, −194; half of Mn1–Mn2 at 2.59 Å and 2/3 of Mn2–Mn2 at 3.00 Å, −121; parallel, 0. With each relaxed and with the full k-points, this state lies 149 meV per Mn below parallel spins. The list leaves out further states, from −111 up."], "run_times": {"this_calculation": ["The learned potential PET-OMat, finite-difference Hessian to precondition DFT's relaxation, 12 runs: from 7 s (4 atoms) to 12 s (8 atoms) on 4 vCPUs (AMD EPYC), summing to 1.9 min."]}}], "notes_on_the_results": {"notes": ["The crystal lies 80 meV per atom above another structure of this formula, one from our own calculations in space group I4/mmm. That structure has a formation energy of −0.283 eV per atom and 12.0 Å³ per atom, and is listed with 4 atoms in its primitive cell. On its own mesh of k-points, that structure's gap is zero in r²SCAN.", "The relaxed crystal is itself among the listed phases, one from the Materials Project, and the Materials Project or the COD lists a sample in its space group."]}, "run_times": {"relaxation_and_ground_state": ["Our DFT code, r²SCAN single point, 13 runs: from 3 s (4 atoms, 1,024 k-points, light settings) to 16 s (8 atoms, 512 k-points, spin-polarised, light settings) on 4 vCPUs, summing to 98 s.", "Our DFT code, r²SCAN relaxation, 5 runs (4 atoms, spin-polarised): from 10 s (1,024 k-points, 5 steps) to 24 s (9×9×9 k-mesh, 12 steps) on 4 vCPUs (Intel Xeon), summing to 78 s.", "Our DFT code, r²SCAN relaxation, 6 runs (spin-polarised): from 4 s (4 atoms, 17×17×17 k-mesh, 2 steps) to 9 s (8 atoms, 490 k-points, 10 steps) on 16 vCPUs (AMD EPYC), summing to 32 s.", "Our DFT code, r²SCAN single point, 2 runs (spin-polarised, light settings): 8 s (4 atoms, 1,024 k-points) and 97 s (8 atoms, 512 k-points) on 4 vCPUs (AMD EPYC).", "Our DFT code, r²SCAN single point with band energies, 2 runs (4 atoms, 17×17×17 k-mesh, spin-polarised): 11 s (bands at 11 k-points) and 27 s (bands at 177 k-points) on 4 vCPUs (Intel Xeon).", "Together these used 30 vCPU-minutes."]}}